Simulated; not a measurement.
{"formula": "Rb4K5As3", "space_group": "C2/m", "property": "band gap", "method": {"name": "HSE06, without phonons or spin–orbit coupling, but for the values that name the coupling", "program": "dft", "known_error": "In our tests on 27 semiconductors to which it gave under 1 eV, HSE06 missed the measured gap by 0.2 eV on average."}, "notes": ["The change that spin–orbit coupling makes to the gap is from HSE06 made self-consistent with it."], "caution": "Some of these results are doubtful; see the notes after them.", "values": {"band_gap_eV": 0.15, "gap_type": "direct", "valence_top_at": "Γ", "conduction_bottom_at": "Γ", "least_direct_gap_eV": 0.15, "band_gap_with_spin_orbit_eV": 0.1, "least_direct_gap_with_spin_orbit_eV": 0.1}, "structure": {"cell": {"a": 19.23, "b": 6.056, "c": 9.514, "beta": 116.45}, "sites": [["Rb", "4i", 0.1414, 0, 0.4376], ["Rb", "4i", 0.1809, 0, 0.9195], ["K", "2a", 0, 0, 0], ["K", "4i", 0.3202, 0, 0.7342], ["K", "4i", 0.4702, 0, 0.3034], ["As", "2b", 0, 0.5, 0], ["As", "4i", 0.3041, 0, 0.3301]], "relaxed_in": "r²SCAN+rVV10", "starting_structure": "a calculated one from the Alexandria database"}, "ground_state": {"method": "r²SCAN+rVV10", "program": "dft", "energy_above_hull_meV_per_atom": 98, "band_gap_eV": 0.0, "magnetic_order": "none"}, "notes_on_the_results": {"notes": ["In so narrow a gap the coupling may have inverted the bands, which this calculation doesn't check.", "The remaining notes are on the crystal's structure and ground state.", "The crystal's relaxation began in space group P-1 with 12 atoms in the primitive cell, and ended within 0.03 Å of the higher symmetry of space group C2/m.", "The ground state's bands, in r²SCAN+rVV10, touch or overlap only slightly, and that functional can close a real gap."]}, "run_times": {"this_property": ["HSE06 single point with band energies, 6 runs (12 atoms): from 31 s to 1.8 min (both of those: 36 k-points, bands at 7 k-points) on 32 vCPUs (Intel Xeon), summing to 5.4 min.", "HSE06 single point with band energies, 3 runs (12 atoms, 12 k-points, bands at 7 k-points): 26 to 47 s each on 16 vCPUs (Intel Xeon), summing to 1.7 min.", "r²SCAN+SOC single point with band energies (12 atoms, 72 k-points, with a search for the band edges over many further k-points): 91 s on 16 vCPUs (Intel Xeon).", "HSE06+SOC single point with band energies, 3 runs (12 atoms, 24 k-points): from 3.8 min (bands at 1 k-point) to 5.2 min (bands at 7 k-points) on 32 vCPUs (Intel Xeon), summing to 14 min.", "r²SCAN single point (12 atoms, 24 k-points): 23 s on 4 vCPUs (Intel Xeon).", "r²SCAN single point (12 atoms, 200 k-points): 28 s on 16 vCPUs (Intel Xeon).", "r²SCAN single point with band energies, 2 runs (12 atoms, 96 k-points): 14 s (bands at 29 k-points) and 45 s (bands at 287 k-points) on 16 vCPUs (Intel Xeon).", "Together these used 12 vCPU-hours."]}}